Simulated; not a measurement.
{"formula": "Zr8In", "space_group": "I4/mmm", "property": "plasma frequency and Fermi velocity", "method": {"name": "r²SCAN", "program": "The DFT code and BoltzTraP2 26.3.1", "known_error": "In our tests on 28 metals, its plasma frequencies missed the measured ones by 13% in the median and were mostly too high, most of all in the magnets Fe and FeSn, at 1.7 and 2.6 times the measured."}, "notes": ["BoltzTraP2 interpolated the bands from 692 irreducible k-points. The sums over the Fermi surface are at 300 K, without spin–orbit coupling. The plasma frequency is Drude's, unscreened. All electrons are taken to have one mean free path λ, which isn't calculated. Correlations that make electrons heavier are left out."], "values": {"plasma_frequency_eV": 2.8, "rms_fermi_velocity_1e5_m_per_s": 2.76, "resistivity_times_mean_free_path_1e-16_ohm_m2": 18.5, "lowest_plasma_frequency_eV": 2.65, "highest_plasma_frequency_eV": 2.87, "resistivity_times_mean_free_path_along_best_axis_1e-16_ohm_m2": 17.9, "resistivity_times_mean_free_path_along_worst_axis_1e-16_ohm_m2": 19.9}, "structure": {"cell": {"a": 9.755, "c": 4.351}, "sites": [["Zr", "8h", 0.3339, 0.3339, 0], ["Zr", "8i", 0.3334, 0, 0], ["In", "2a", 0, 0, 0]], "relaxed_in": "r²SCAN", "starting_structure": "a calculated one from the Alexandria database"}, "ground_state": {"method": "r²SCAN", "program": "dft", "energy_above_hull_meV_per_atom": 37, "magnetic_order": "none"}, "notes_on_the_results": {"notes": ["The plasma frequency is 2.87 eV in the ab plane and 2.65 along c, with a root mean square of 2.80. On their own k-mesh, these sums have 0.90 states per eV and atom at the Fermi level.", "The resistivity times λ is 17.9 × 10⁻¹⁶ Ω m² in the ab plane and 19.9 along c, with a harmonic mean of 18.5."]}, "run_times": {"this_property": ["r²SCAN single point with band energies (9 atoms, 320 k-points, bands at 48 k-points): 16 s on 4 vCPUs (AMD EPYC).", "r²SCAN single point with band energies, 6 runs (9 atoms, 320 k-points): from 10 s (bands at 110 k-points) to 20 s (bands at 692 k-points) on 16 vCPUs (AMD EPYC), summing to 82 s.", "BoltzTraP2, band interpolation and Boltzmann transport, 4 runs (9 atoms, 9 bands): from 3 s (48 irreducible k-points) to 6 s (692 irreducible k-points) on 4 vCPUs (AMD EPYC), summing to 15 s.", "Together these used 24 vCPU-minutes."]}}